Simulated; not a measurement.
{"formula": "CoPt", "space_group": "P4/mmm", "property": "dilute substitutional solute", "of": {"solute": "Se"}, "method": {"name": "r²SCAN supercell, relaxed in a fixed cell and corrected for its strain", "program": "dft", "known_error": "In pure non-magnetic metals, plain r²SCAN missed 22 measured heats of solution by 0.13 eV on average and up to 0.5, 32 changes of volume by 0.6 Å³ and up to 3.8, with transition metals' the worst, and 18 bindings with a vacancy by 0.07 eV and up to 0.2, and all three heats at saturation were 0.3 to 0.7 eV too high; no compound was checked; no magnet was checked in this functional."}, "notes": ["One atom of Se took the place of one of Co or Pt in a ferromagnetic supercell of 64 atoms that repeats every 10.6 Å, and the atoms were relaxed in the fixed cell. Each of two unlike sites was calculated.", "No site between the atoms was calculated. Each relaxation kept its starting symmetry, so a lower form with less would have been missed. Zero-point motion and the entropy of vibrations are left out.", "The values leave out spin–orbit coupling.", "The remaining notes are on the crystal's structure and ground state.", "r²SCAN puts the magnetic metals Cr, Fe and Co too low in energy beside many of their compounds, so one that has been made can seem unstable, most of all where that element is among its competing phases.", "r²SCAN can give a metal moments that are too large, or that the real one lacks, and can choose the wrong order."], "caution": "Some of these results are doubtful; see the notes after them.", "values": {"replaces": "Co", "heat_of_solution_from_its_element_eV": 1.22, "chemical_potential_of_the_replaced_atom_for_that_heat_from_its_element_eV": -0.1, "heat_of_solution_at_saturation_eV": 1.83, "change_of_volume_Å3_per_solute_atom": 8.1}, "structure": {"cell": {"a": 2.675, "c": 3.732}, "sites": [["Co", "1a", 0, 0, 0], ["Pt", "1d", 0.5, 0.5, 0.5]], "relaxed_in": "r²SCAN", "starting_structure": "a measured one from the Crystallography Open Database"}, "ground_state": {"method": "r²SCAN", "program": "dft", "energy_above_hull_meV_per_atom": 2, "magnetic_order": "ferromagnetic"}, "notes_on_the_results": {"notes": ["Its heat of solution on Co is 1.22 eV, counted from trigonal Se (space group P3_121). That is for the growth of the host that favours the solute most, with a chemical potential, counted from the element at 0 K, of −0.10 eV for Co, in equilibrium with solid CoPt₂ from Alexandria. It would be 1.30 eV on Pt, in the growth that favours each. At saturation the heat on Co is 1.83 eV, with chemical potentials, counted from the elements at 0 K, of −0.62 eV for Se and −0.10 eV for Co, in equilibrium with solid Co₃Pt from the Materials Project and solid Pt₅Se₄ from the Materials Project. The higher that is, the less dissolves.", "Relaxing moves the nearest atoms: 8 Pt by 0.03 Å outwards on average; 4 Co by 0.15 Å outwards on average. By the cell's stress and the host's bulk modulus, each atom of Se would swell the crystal by 8.1 Å³, or 61% of a mean atom's volume. For the fixed cell's strain, 0.04 eV has been taken off its energy there. For so large a misfit, larger cells changed the heats by up to 0.2 eV in our tests. The Se has next to no moment. It changes the crystal's net moment by −2.54 μB."]}, "run_times": {"this_property": ["Choice of a supercell: 5 s on 16 vCPUs (Intel Xeon).", "r²SCAN single point, 3 runs (2 atoms, 6,144 k-points, spin-polarised): 11 to 41 s each on 4 vCPUs, summing to 93 s.", "r²SCAN single point, 2 runs (64 atoms, 192 k-points, spin-polarised): 4.3 to 5.8 min each on 16 vCPUs (AMD EPYC).", "r²SCAN relaxation in a fixed cell, 4 runs (64 atoms, 16 k-points, spin-polarised): from 69 s (4 steps) to 95 s (5 steps) on 16 vCPUs (AMD EPYC), summing to 5.4 min.", "Together these used 4.3 vCPU-hours.", "Its runs, timed or not, include those on the perfect crystal, but not any shared ones behind its elements' energies and its competing phases."]}}